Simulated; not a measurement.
{"formula": "CdGeP2", "space_group": "I-42d", "property": "point defect", "of": {"defect": "P on Cd's site"}, "method": {"name": "DD-RSH-CAM supercell at one k-point, with the atoms held where r²SCAN left them after a search in PBEsol, and corrected for its size", "program": "VASP 6.6.1, with our DFT code for the band gap and the permittivities, and pydefect 0.10.1 for the correction", "known_error": "This sort of defect wasn't checked systematically, but donors' levels deeper than 0.1 eV were 0.4 eV from measured ones on average, and anion vacancies' 0.2 eV."}, "notes": ["Charges from +3 to −3 were calculated, in a supercell of 48 atoms whose images lie 10.6 Å apart. There, at one mean-value k-point, away from Γ, VASP relaxed 27 defect structures with PBEsol, and then, with r²SCAN, the best at each charge that the defect held. A relaxation stops, often at its first step in the second functional, once it is predicted to gain under 4 meV more in the first or 8 meV in the second, and that gain is counted. One that runs out of steps may have up to 50 meV left. The size correction (after Kumagai and Oba) uses a static permittivity of 13.2 to 13.3 by axis.", "The remaining notes are on the crystal's structure and ground state.", "The gap in r²SCAN is typically 20 to 30% too narrow, by our tests."], "caution": "Some of these results are doubtful; see the notes after them.", "values": {"host_band_gap_eV": 1.71, "stable_charges": [2, 1, 0, -1], "transition_levels": [{"charges": "+2/+1", "above_valence_band_eV": 0.19, "below_conduction_band_eV": 1.52}, {"charges": "+1/0", "above_valence_band_eV": 0.95, "below_conduction_band_eV": 0.75}, {"charges": "0/-1", "above_valence_band_eV": 1.16, "below_conduction_band_eV": 0.54}]}, "structure": {"cell": {"a": 5.76, "c": 10.828}, "sites": [["Cd", "4a", 0, 0, 0], ["Ge", "4b", 0, 0, 0.5], ["P", "8d", 0.2834, 0.25, 0.125]], "relaxed_in": "r²SCAN", "starting_structure": "a measured one from the Crystallography Open Database"}, "ground_state": {"method": "r²SCAN", "program": "our DFT code", "energy_above_hull_meV_per_atom": 0, "magnetic_order": "none"}, "notes_on_the_results": {"notes": ["VASP then ran DD-RSH-CAM on seven of the defect's structures and on the perfect cell, with the atoms held. Those are the states that were stable in r²SCAN or might become so, and the hybrid hasn't tested any other charge. The valence-band top is the perfect cell's highest level, moved by r²SCAN's step from its k-point to the true top, and the gap of 1.7 eV is DD-RSH-CAM's by our DFT code. DD-RSH-CAM's share of exact exchange falls from 100% at short range to 9% at long range, which is the inverse of the crystal's electronic permittivity, and is half way between at 0.4 Å.", "As the Fermi level rises through the gap, the defect's charge goes from +2 to +1, then 0, then −1. (+2/+1) lies 0.19 eV above the valence-band top and 1.52 eV below the conduction-band bottom. (+1/0) lies 0.95 eV above the valence-band top and 0.75 eV below the conduction-band bottom. (0/−1) lies 1.16 eV above the valence-band top and 0.54 eV below the conduction-band bottom.", "Counting from the valence-band top, the study from r²SCAN's energies, in HSE06's gap of 1.7 eV, has (+2/+1) at 0.17 eV; (+1/0) at 0.86 eV; (0/−1) at 1.13 eV. That puts (+2/+1) 1.50 eV, (+1/0) 0.81 eV and (0/−1) 0.55 eV below HSE06's conduction-band bottom.", "At a charge of +2, with one unpaired electron and 64% of the atoms' spin on three P, it has 4 P at 2.31 to 2.47 Å, where Cd had 4 P at 2.56 Å. At a charge of +1, it has 4 P at 2.32 to 2.49 Å, where Cd had 4 P at 2.56 Å, and lies 0.3 Å off the site. At a charge of 0, with one unpaired electron and 61% of the atoms' spin on two P, it has 4 P at 2.24 to 2.73 Å, where Cd had 4 P at 2.56 Å, and lies 0.4 Å off the site. At a charge of −1, it has 3 P at 2.16 to 2.54 Å, where Cd had 4 P at 2.56 Å, and lies 0.6 Å off the site.", "That near the valence-band top, and at so high a charge, (+2/+1) may not lie in the gap at all, given the error of the correction for the cell's size.", "Places off the site weren't searched at a charge of +3, and so small an ion may lie lower at one. Only the nearest neighbours are listed, so longer bonds may be left out.", "The charge 0 is stable by only 0.10 eV, which is within this method's error, so it may not be stable at all."]}, "run_times": {"this_property": ["Our DFT code, r²SCAN DFPT permittivity and Born charges with their ground state, 2 runs (8 atoms): 2.7 min (147 k-points, 256-point k-mesh for the field's response in a reduced basis) and 15 min (600 k-points, 1,152-point non-uniform k-mesh for the field's response in a reduced basis) on 16 vCPUs (Intel Xeon).", "Our DFT code, RPA@r²SCAN dielectric matrix at one q-point with its ground state (8 atoms, 4 k-points, 749 empty bands, 150 eV screening cutoff): 12 s on 16 vCPUs (Intel Xeon).", "Our DFT code, DD-RSH-CAM single point (8 atoms, 75 k-points): 20 s on 16 vCPUs (AMD EPYC).", "Our DFT code, DD-RSH-CAM's screened stand-in single point with band energies (8 atoms, 75 k-points, bands at 3 k-points): 85 s on 16 vCPUs (AMD EPYC).", "Our DFT code, r²SCAN single point (8 atoms, 75 k-points): 7 s on 4 vCPUs (Intel Xeon).", "Our DFT code, HSE06 single point with band energies (8 atoms, 75 k-points, bands at 3 k-points): 31 s on 16 vCPUs (AMD EPYC).", "Our DFT code, r²SCAN single point with band energies (8 atoms, 5×5×5 k-mesh, bands at 4 k-points): 11 s on 4 vCPUs (Intel Xeon).", "Our DFT code, r²SCAN DFPT Γ-point phonons, permittivity and Born charges with their ground state (8 atoms, 147 k-points, 256-point k-mesh for the field's response in a reduced basis): 2.2 min on 16 vCPUs (AMD EPYC).", "pydefect, finite-size charge corrections, 36 runs: 2 to 4 s each on 4 vCPUs (Intel Xeon), summing to 76 s.", "Its runs, timed or not, include those on the perfect crystal, and the semilocal search for the defect's structures."]}}